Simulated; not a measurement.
{"property": "migration barrier of a dopant or an impurity", "host": "Si2N2O", "host_structure": "orthorhombic", "guest": "K", "defect": "interstitial K", "charge": 1, "unpaired_electrons": 0, "choice_of_charge": "Only this charge was tried. It needn't be the stable one at a given Fermi level.", "definition": "The highest point of the lowest path that was found on which the guest can travel without end in at least one direction, counted from the defect's lowest form (a form is a relaxed local minimum), at a fixed charge and spin. As for diffusion in equilibrium, the path needn't pass through that form, though a guest that starts there has to get out of it first. The guest may take a host atom's site while that atom stays beside it (within 3.3 Å for the lowest form, unless the path has a lower one, and about 4.7 Å on the way, or 0.3 Å more in the larger cell). It leaves out the energy to form the defect, and any trapping at others.", "method": "Plane-wave PAW DFT in our DFT code, on the host's r²SCAN lattice, with the supercell fixed and all atoms free. Forms were relaxed from many starts and joined by climbing-image elastic bands, in r²SCAN at 420 eV, in 80 sites with one mean-value k-point. The search then went on from its low forms and hops in 240 sites with the Γ point. In all it took 70 relaxations and 19 bands in r²SCAN. r²SCAN's barrier is from single points on the deciding structures, at 520 eV with one mean-value k-point. HSE06's adds to each of those the change from r²SCAN to HSE06 in the 80-site cell, where both relaxed the forms and the bands. HSE06 had no search of its own. The barrier has no spin polarisation. Single points at 420 eV, with the searches' k-points, then tested the lowest form and the highest saddle against r²SCAN's triplet and, if that lay under 2.5 eV above, against a start with opposite spins. Warnings about magnetism can come from those. A charged cell has a uniform background, and no correction, which would nearly cancel in a barrier. There is no zero-point, thermal, spin–orbit or added dispersion term.", "known_errors": "Against measured barriers of interstitials, r²SCAN missed 13 in covalent semiconductors, mostly silicon, by 0.11 eV on average (at worst 0.75 too low); 5 of H, Li and He in TiO₂, SnO₂ and In₂O₃ by 0.42 eV on average (at worst 1.15 too low); and 10 loosely measured ones, most in nitrides, by 0.43 eV on average (at worst 1.15 too low). HSE06 did about as well. None was of a halogen or in HfO₂, ZrO₂ or Al₂O₃, and a measured barrier can include trapping or be along a harder direction. The search can miss a lower form or path. A second one, with other random starts and twice the effort, moved 3 of 97 barriers by over 0.1 eV. VASP, on the same structures, came within 0.02 eV of 18 r²SCAN barriers of closed-shell defects in hosts with a gap, on average, and 0.11 at worst.", "migration_barrier_eV": {"r2SCAN": 0.91, "HSE06": 0.9}, "r2SCAN_barrier_is_for_travel": "along [0 0 1]", "directions": {"about": "These are r²SCAN's as relaxed, and those by extent count from form A. Directions and planes are in the conventional cell, and stand for their equivalents, which together may span more dimensions than one path does. All but the lowest had a lighter search, and so are upper bounds.", "r2SCAN_barriers_by_extent_of_travel_eV": {"along [0 0 1]": 0.91}}, "path": {"about": "Structures and energies here are r²SCAN's as relaxed, before the final single points, and energies count from form A. A letter stands for all of a form's copies by symmetry, and a hop may be taken either way. Up to five of the lowest forms are listed, with those on the path. Other atoms than those named may lie well off their sites.", "forms": {"A": {"r2SCAN_energy_eV": 0.0, "is": "K between the sites. Nearest to the guest are 2 O at 2.41 to 2.50 Å, 2 N at 2.62 Å, 1 O at 2.71 Å, 4 N at 2.86 to 2.99 Å and 2 Si at 2.95 Å."}}, "hops": [{"hop": 1, "between": ["A", "A"], "largest_moves": "K by 2.7 Å", "r2SCAN_energies_along_it_eV": [0.0, 0.2, 0.7, 0.91, 0.66, 0.23, 0.0], "is_the_highest": true}], "a_sequence_of_hops_that_repeats": [1], "at_the_highest_saddle": "Nearest to the guest are 2 O at 2.30 to 2.37 Å, 4 N at 2.63 to 2.77 Å and 2 Si at 2.81 Å."}, "r2SCAN_as_relaxed_by_sites_in_the_supercell_eV": {"80": 0.86, "240": 0.91, "80, for the larger cell's form and saddle": 0.86}, "structures": {"about": "The cells are the host's r²SCAN ones. The atoms are those within 4.5 Å of the guest, in Å from it, as r²SCAN relaxed them. The saddle needn't lie beside the lowest form.", "space_group": "Cmc2_1 (36)", "conventional_cell_ang": [[8.884, 0.0, 0.0], [0.0, 5.501, 0.0], [0.0, 0.0, 4.856]], "supercell_ang": [[8.884, 11.003, 0.0], [8.884, -11.003, 0.0], [8.884, 0.0, -14.568]], "lowest_form": ["K 0.00 0.00 0.00", "O 0.00 2.40 -0.24", "O 0.00 -1.03 2.28", "N 2.03 -1.48 -0.75", "N -2.03 -1.48 -0.75", "O 0.00 -0.99 -2.52", "N -2.45 1.28 -0.73", "N 2.45 1.28 -0.73", "Si 2.94 -0.22 0.02", "Si -2.94 -0.22 0.02", "N -2.47 -0.08 1.68", "N 2.47 -0.08 1.68", "Si 1.61 2.61 0.02", "Si -1.61 2.61 0.02", "O 0.00 -3.16 -0.21", "Si 1.60 -1.34 -2.42", "Si -1.60 -1.34 -2.42", "Si 1.60 -1.34 2.49", "Si -1.60 -1.34 2.49", "Si 1.60 -2.97 0.02", "Si -1.60 -2.97 0.02", "N -1.94 2.69 1.69", "N 1.94 2.69 1.69", "N 1.96 -2.83 1.70", "N -1.96 -2.83 1.70", "Si 2.86 1.44 -2.41", "Si -2.86 1.44 -2.41", "N 2.49 -0.07 -3.17", "N -2.49 -0.07 -3.17", "Si -2.87 1.44 2.45", "Si 2.87 1.44 2.45"], "highest_saddle": ["K 0.00 0.00 0.00", "O 0.00 2.00 1.15", "O 0.00 -1.77 -1.57", "N -2.45 0.82 0.50", "N 2.45 0.82 0.50", "N -1.92 -1.94 0.45", "N 1.92 -1.94 0.45", "Si -1.62 -1.92 -1.25", "Si 1.62 -1.92 -1.25", "Si -1.63 2.14 1.29", "Si 1.63 2.14 1.29", "N 2.44 -0.57 -1.94", "N -2.44 -0.57 -1.94", "Si 2.88 -0.71 1.24", "Si -2.88 -0.71 1.24", "Si 2.87 0.94 -1.19", "Si -2.87 0.94 -1.19", "N -1.92 2.17 -1.93", "N 1.92 2.17 -1.93", "O 0.00 -1.47 3.38", "N 2.49 -0.56 2.90", "N -2.49 -0.56 2.90", "O 0.00 -3.79 0.98", "Si -1.57 -3.47 1.23", "Si 1.57 -3.47 1.23", "N -2.01 3.58 0.48", "N 2.01 3.58 0.48", "N -1.99 2.22 2.95", "N 1.99 2.22 2.95", "Si 1.58 3.70 -1.18", "Si -1.58 3.70 -1.18", "O 0.00 1.68 -3.85", "O 0.00 4.01 -1.38", "Si 1.57 -1.81 3.67", "Si -1.57 -1.81 3.67", "N 2.02 -3.38 -1.99", "N -2.02 -3.38 -1.99", "Si 1.57 2.03 -3.62", "Si -1.57 2.03 -3.62"]}, "warnings_in_any_run_including_those_set_aside": {"cutoff_below_recommended": "The cutoff of 420 eV is below the recommended 500 eV.", "lost_moment": "An atom or the cell lost its initial magnetic moment."}, "run_times": ["a first look at one charge, with several r²SCAN relaxations side by side, in our DFT code (81 atoms): 92 s on 16 vCPUs (AMD EPYC).", "a stretch of the search, which is many r²SCAN relaxations and elastic bands, in our DFT code, 2 runs (81 to 241 atoms): 1,059 to 1,754 s each on 16 vCPUs (AMD EPYC).", "r²SCAN single point, in our DFT code, 2 runs (81 atoms): 14 s each on 16 vCPUs (AMD EPYC).", "r²SCAN single point, at the higher cutoff and on the finer mesh, in our DFT code, 2 runs (241 atoms): 47 to 51 s each on 16 vCPUs (AMD EPYC).", "relaxations in r²SCAN and then in HSE06, in our DFT code (81 atoms): 49 s on 16 vCPUs (AMD EPYC).", "elastic bands in r²SCAN and then in HSE06, with their ends' relaxations, in our DFT code (81 atoms): 172 s on 16 vCPUs (AMD EPYC).", "HSE06 single point, in our DFT code (81 atoms): 41 s on 16 vCPUs (AMD EPYC).", "r²SCAN single points that test a closed shell against spin-polarised states, in our DFT code, 3 runs (81 to 241 atoms): 31 to 103 s each on 16 vCPUs (AMD EPYC)."]}